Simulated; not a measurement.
{"material": "Rh(111) on Ga₂O₃(010) (β-gallia structure)", "family": "metal films on oxides and halides", "design": {"metal": "Rh(111)", "substrate": "Ga2O3(010)"}, "interface": "Rh(111) on Ga₂O₃(010) (β-gallia structure)", "metal_structure": "fcc", "model": "A clean film on a clean face, at 0 K. It is strained to a common cell with at least six of its atoms to a layer, and never to a smaller one or a multiple of that, even where the two lattices match, so it usually meets the face at many different sites. The work of adhesion is the work to part them, or twice the metal's surface energy if that is less. The contact angle follows from it by the Young–Dupré equation.", "method": "r²SCAN+rVV10 with PAW at 450 eV, in the DFT code. The learned potential PET-MAD searched for the face's reconstruction and the film's placing, and DFT relaxed the lowest that it found, with the ceramic's lower half held and the film's outer layers rigid. There is no dipole correction. Each material's crystal and surface energy, and an insulator's band edges, were calculated once beforehand, and aren't among this design's timed runs.", "check_against_measurements": {"summary": "The work of adhesion was compared with published wetting, mostly read at second hand (Harding 1970, Ogino 1973, Li 1992, Gladkikh 2015, and others). Nearly all is of liquid drops, whose works were divided by 0.78, the median ratio of the liquids' measured tensions to the calculated surface energies. On 46 pairs, changes were 0.73 J/m² off, against 0.84 for predicting none, but changes of substrate alone were no better than predicting none, and Fe, Co and Ni on silica came out about 1 J/m² too low. So the least change is supported only for a change of metal. A single contact angle, fitted to all pairs, does better, at 0.60. Pairs that reacted in the laboratory were left out, though some are allowed here, such as Ti on MgO. The angle was not scored, and the height and the barrier are unchecked. Three pairs that were found later, on Y₂O₃ and BaTiO₃, were missed by 0.4 to 0.6 J/m², and leave those figures nearly as they are. Only 16 of the listed crystals were compared, so the rest are unchecked, as are films of Sb, Bi and compounds.", "properties": {"work of adhesion": {"bar": "missed, with an error in a change of 0.73 J/m² where at most 0.45 was allowed, and 73% of signs right where 80% were needed", "least_change_taken_as_resolved": "0.8 J/m²"}}, "failed": {"a work of adhesion's change between two substrates": "an error in a change of 0.68 J/m², against a bar of 0.45 and 0.60 for predicting no change"}}, "known_limit": "The work to part is the strained film's, while the metal's surface energy is the unstrained one. The contact angle, the cap on the work of adhesion and any interface energy therefore mix the two, and may be biased where the strain changes the film's area by over 5%, as it does in this cell. The size of that bias wasn't calculated.", "work_of_adhesion_J_per_m2": 2.08, "work_to_part_J_per_m2": 2.08, "work_to_part_before_sides_relax_J_per_m2": 3.09, "work_to_part_by_PET_MAD_J_per_m2": 1.61, "contact_angle_degrees": 103, "metal_surface_energy_J_per_m2": 2.67, "ceramic_surface_energy_mean_of_both_faces_J_per_m2": 2.01, "first_layer_above_highest_ceramic_atom_angstrom": 1.87, "first_layer_to_nearest_ceramic_atom": {"Rh–Ga": {"least_angstrom": 2.38, "mean_angstrom": 2.73}, "Rh–O": {"least_angstrom": 2.08, "mean_angstrom": 2.46}}, "area_angstrom2": 137.4, "film_principal_strains": [0.0664, -0.0126], "angle_as_laid_between_film_shortest_in_plane_bond_and_face_shortest_repeat_degrees": 24.5, "k_mesh": [2, 2, 1], "electron_barrier_with_HSE06_edges_eV": 1.4, "ceramic_HSE06_gap_on_its_mesh_eV": 4.26, "barrier_range_over_the_middle_atoms_eV": 0.79, "barrier_definition": "The bulk's HSE06 conduction edge, lined up on the electrostatic potential at the slab's middle atoms, less the slab's r²SCAN+rVV10 Fermi level. The range is the span of those atoms' line-ups. That span is between single sites of a thin, relaxed slab, and isn't the mean's error. In 101 test designs the innermost atoms alone moved the mean by at most about 0.25 eV.", "bulk_HSE06_and_r2SCAN_edges_seconds_on_16_CPUs": 66, "structure_relaxed_by_PET_MAD": {"cell_angstrom": [[2.736, -11.261, 0.0], [10.834, 5.63, 0.0], [0.0, 0.0, 27.234]], "elements": ["Ga", "Ga", "Ga", "Ga", "Ga", "Ga", "Ga", "Ga", "O", "O", "O", "O", "O", "O", "O", "O", "O", "O", "O", "O", "Ga", "Ga", "Ga", "Ga", "Ga", "Ga", "Ga", "Ga", "O", "O", "O", "O", "O", "O", "O", "O", "O", "O", "O", "O", "Ga", "Ga", "Ga", "Ga", "Ga", "Ga", "Ga", "Ga", "O", "O", "O", "O", "O", "O", "O", "O", "O", "O", "O", "O", "Ga", "Ga", "Ga", "Ga", "Ga", "Ga", "Ga", "Ga", "O", "O", "O", "O", "O", "O", "O", "O", "O", "O", "O", "O", "Ga", "Ga", "Ga", "Ga", "Ga", "Ga", "Ga", "Ga", "O", "O", "O", "O", "O", "O", "O", "O", "O", "O", "O", "O", "Ga", "Ga", "Ga", "Ga", "Ga", "Ga", "Ga", "Ga", "O", "O", "O", "O", "O", "O", "O", "O", "O", "O", "O", "O", "Rh", "Rh", "Rh", "Rh", "Rh", "Rh", "Rh", "Rh", "Rh", "Rh", "Rh", "Rh", "Rh", "Rh", "Rh", "Rh", "Rh", "Rh", "Rh", "Rh", "Rh", "Rh", "Rh", "Rh", "Rh", "Rh", "Rh", "Rh", "Rh", "Rh", "Rh", "Rh", "Rh", "Rh", "Rh", "Rh", "Rh", "Rh", "Rh", "Rh", "Rh", "Rh", "Rh", "Rh", "Rh", "Rh", "Rh", "Rh", "Rh", "Rh", "Rh", "Rh", "Rh", "Rh", "Rh", "Rh", "Rh", "Rh", "Rh", "Rh", "Rh", "Rh", "Rh", "Rh", "Rh", "Rh", "Rh", "Rh", "Rh", "Rh", "Rh", "Rh", "Rh", "Rh", "Rh", "Rh", "Rh", "Rh", "Rh", "Rh", "Rh", "Rh", "Rh", "Rh"], "positions_angstrom": [[9.238, -6.752, 5.843], [7.87, -1.121, 5.843], [4.335, 1.117, 5.842], [5.703, -4.513, 5.842], [10.122, 0.945, 5.85], [11.49, -4.686, 5.85], [3.448, -6.577, 5.85], [2.08, -0.947, 5.85], [7.379, 3.044, 5.566], [8.747, -2.587, 5.566], [6.191, -8.68, 5.566], [4.823, -3.049, 5.566], [0.398, -1.414, 5.524], [1.766, -7.044, 5.524], [13.173, -4.218, 5.524], [11.805, 1.412, 5.524], [5.248, -6.208, 5.501], [3.88, -0.578, 5.501], [8.324, 0.574, 5.5], [9.692, -5.056, 5.5], [3.334, -9.616, 7.02], [1.966, -3.985, 7.02], [10.237, 3.984, 7.02], [11.605, -1.646, 7.02], [6.022, -7.596, 7.067], [4.654, -1.966, 7.067], [7.549, 1.963, 7.068], [8.917, -3.667, 7.068], [1.956, 0.399, 7.186], [3.324, -5.231, 7.186], [11.614, -6.031, 7.186], [10.246, -0.401, 7.186], [5.694, 1.296, 7.074], [7.062, -4.335, 7.074], [7.877, -6.928, 7.073], [6.509, -1.298, 7.073], [9.555, 2.23, 7.177], [10.923, -3.4, 7.177], [4.016, -7.862, 7.177], [2.648, -2.232, 7.177], [8.856, -6.78, 8.649], [7.489, -1.15, 8.649], [4.714, 1.15, 8.649], [6.082, -4.481, 8.649], [10.05, 0.874, 8.649], [11.418, -4.756, 8.649], [3.52, -6.505, 8.649], [2.152, -0.874, 8.649], [7.359, 3.133, 8.649], [8.727, -2.498, 8.649], [6.211, -8.763, 8.649], [4.843, -3.133, 8.649], [11.145, 4.171, 8.649], [12.513, -1.46, 8.649], [2.425, -9.801, 8.649], [1.057, -4.171, 8.649], [5.509, -6.252, 8.649], [4.141, -0.622, 8.649], [8.061, 0.622, 8.649], [9.429, -5.008, 8.649], [3.464, -9.604, 10.149], [2.099, -3.98, 10.147], [10.099, 3.974, 10.14], [11.475, -1.651, 10.149], [6.026, -7.569, 10.119], [4.657, -1.947, 10.124], [7.546, 1.94, 10.118], [8.911, -3.682, 10.126], [1.955, 0.298, 10.206], [3.362, -5.311, 10.179], [11.609, -5.926, 10.205], [10.213, -0.319, 10.178], [5.696, 1.362, 10.191], [7.094, -4.328, 10.186], [7.877, -6.991, 10.193], [6.474, -1.3, 10.182], [9.542, 2.198, 10.161], [10.887, -3.42, 10.195], [4.031, -7.828, 10.164], [2.681, -2.21, 10.19], [8.866, -6.766, 11.746], [7.456, -1.112, 11.764], [4.707, 1.137, 11.741], [6.117, -4.508, 11.775], [10.025, 0.914, 11.678], [11.428, -4.71, 11.73], [3.555, -6.54, 11.681], [2.135, -0.921, 11.728], [7.404, 3.194, 11.636], [8.594, -2.528, 11.644], [6.175, -8.816, 11.642], [4.972, -3.097, 11.647], [11.163, 4.146, 11.648], [12.517, -1.377, 11.672], [2.399, -9.779, 11.659], [1.064, -4.255, 11.673], [5.586, -6.293, 11.663], [4.078, -0.61, 11.764], [7.992, 0.67, 11.654], [9.479, -5.009, 11.77], [3.239, -9.615, 13.277], [2.072, -4.226, 13.198], [10.318, 4.004, 13.258], [11.514, -1.385, 13.195], [6.022, -7.59, 13.045], [4.618, -1.963, 13.102], [7.564, 1.967, 13.035], [8.946, -3.653, 13.108], [1.704, 0.202, 13.349], [3.639, -5.216, 13.098], [11.804, -5.847, 13.349], [9.93, -0.423, 13.085], [5.691, 1.466, 13.239], [7.14, -4.343, 13.298], [7.896, -7.094, 13.253], [6.41, -1.243, 13.266], [9.594, 2.264, 13.094], [10.875, -3.201, 13.136], [3.987, -7.897, 13.091], [2.692, -2.411, 13.129], [19.474, -1.591, 15.189], [11.4, -6.975, 15.33], [12.647, -4.679, 15.206], [15.846, -4.348, 15.281], [18.548, -4.07, 15.17], [21.245, -3.769, 15.42], [13.182, -9.092, 15.171], [14.512, -6.627, 15.199], [17.379, -6.418, 15.348], [20.176, -6.244, 15.229], [12.17, -11.53, 15.128], [16.144, -8.72, 15.325], [18.927, -8.616, 15.346], [21.841, -8.265, 15.359], [13.782, -13.824, 15.3], [14.918, -11.234, 15.219], [17.73, -11.004, 15.14], [17.862, 0.572, 15.251], [20.64, 0.778, 15.347], [13.938, -2.156, 15.167], [16.705, -1.834, 15.432], [18.1, -0.988, 17.428], [20.849, -0.792, 17.45], [11.263, -4.017, 17.472], [14.059, -3.752, 17.321], [16.963, -3.474, 17.398], [19.718, -3.158, 17.426], [11.769, -8.502, 17.43], [12.953, -6.139, 17.422], [15.778, -5.85, 17.486], [18.688, -5.584, 17.408], [21.519, -5.403, 17.38], [14.54, -8.252, 17.322], [17.505, -7.996, 17.462], [20.269, -7.748, 17.464], [12.381, -13.091, 17.408], [13.449, -10.667, 17.386], [16.283, -10.373, 17.389], [19.098, -10.214, 17.398], [19.238, 1.399, 17.442], [15.186, -12.862, 17.339], [15.148, -1.291, 17.429], [16.597, -0.453, 19.547], [19.437, -0.185, 19.547], [9.76, -3.402, 19.547], [12.6, -3.134, 19.547], [15.44, -2.866, 19.547], [18.28, -2.598, 19.547], [21.12, -2.33, 19.547], [11.443, -5.547, 19.547], [14.283, -5.279, 19.547], [17.123, -5.011, 19.547], [19.963, -4.743, 19.547], [13.126, -7.692, 19.547], [15.966, -7.424, 19.547], [18.806, -7.156, 19.547], [21.646, -6.888, 19.547], [11.969, -10.105, 19.547], [14.809, -9.837, 19.547], [17.649, -9.569, 19.547], [20.49, -9.301, 19.547], [13.652, -12.25, 19.547], [16.492, -11.982, 19.547], [19.612, -1.704, 21.734], [11.618, -7.067, 21.734], [12.775, -4.654, 21.734], [15.615, -4.386, 21.734], [18.455, -4.117, 21.734], [21.296, -3.849, 21.734], [13.302, -9.212, 21.734], [14.458, -6.798, 21.734], [17.298, -6.53, 21.734], [20.139, -6.262, 21.734], [12.144, -11.625, 21.734], [16.142, -8.943, 21.734], [18.982, -8.675, 21.734], [21.822, -8.407, 21.734], [13.828, -13.77, 21.734], [14.985, -11.356, 21.734], [17.825, -11.088, 21.734], [17.929, 0.441, 21.734], [20.769, 0.709, 21.734], [13.932, -2.241, 21.734], [16.772, -1.972, 21.734]]}, "structure_relaxed_by_DFT": {"cell_angstrom": [[2.736, -11.261, 0.0], [10.834, 5.63, 0.0], [0.0, 0.0, 27.234]], "elements": ["Ga", "Ga", "Ga", "Ga", "Ga", "Ga", "Ga", "Ga", "O", "O", "O", "O", "O", "O", "O", "O", "O", "O", "O", "O", "Ga", "Ga", "Ga", "Ga", "Ga", "Ga", "Ga", "Ga", "O", "O", "O", "O", "O", "O", "O", "O", "O", "O", "O", "O", "Ga", "Ga", "Ga", "Ga", "Ga", "Ga", "Ga", "Ga", "O", "O", "O", "O", "O", "O", "O", "O", "O", "O", "O", "O", "Ga", "Ga", "Ga", "Ga", "Ga", "Ga", "Ga", "Ga", "O", "O", "O", "O", "O", "O", "O", "O", "O", "O", "O", "O", "Ga", "Ga", "Ga", "Ga", "Ga", "Ga", "Ga", "Ga", "O", "O", "O", "O", "O", "O", "O", "O", "O", "O", "O", "O", "Ga", "Ga", "Ga", "Ga", "Ga", "Ga", "Ga", "Ga", "O", "O", "O", "O", "O", "O", "O", "O", "O", "O", "O", "O", "Rh", "Rh", "Rh", "Rh", "Rh", "Rh", "Rh", "Rh", "Rh", "Rh", "Rh", "Rh", "Rh", "Rh", "Rh", "Rh", "Rh", "Rh", "Rh", "Rh", "Rh", "Rh", "Rh", "Rh", "Rh", "Rh", "Rh", "Rh", "Rh", "Rh", "Rh", "Rh", "Rh", "Rh", "Rh", "Rh", "Rh", "Rh", "Rh", "Rh", "Rh", "Rh", "Rh", "Rh", "Rh", "Rh", "Rh", "Rh", "Rh", "Rh", "Rh", "Rh", "Rh", "Rh", "Rh", "Rh", "Rh", "Rh", "Rh", "Rh", "Rh", "Rh", "Rh", "Rh", "Rh", "Rh", "Rh", "Rh", "Rh", "Rh", "Rh", "Rh", "Rh", "Rh", "Rh", "Rh", "Rh", "Rh", "Rh", "Rh", "Rh", "Rh", "Rh", "Rh"], "positions_angstrom": [[9.238, -6.752, 5.843], [7.87, -1.121, 5.843], [4.335, 1.117, 5.842], [5.703, -4.513, 5.842], [10.122, 0.945, 5.85], [11.49, -4.686, 5.85], [3.448, -6.577, 5.85], [2.08, -0.947, 5.85], [7.379, 3.044, 5.566], [8.747, -2.587, 5.566], [6.191, -8.68, 5.566], [4.823, -3.049, 5.566], [0.398, -1.414, 5.524], [1.766, -7.044, 5.524], [13.173, -4.218, 5.524], [11.805, 1.412, 5.524], [5.248, -6.208, 5.501], [3.88, -0.578, 5.501], [8.324, 0.574, 5.5], [9.692, -5.056, 5.5], [3.334, -9.616, 7.02], [1.966, -3.985, 7.02], [10.237, 3.984, 7.02], [11.605, -1.646, 7.02], [6.022, -7.596, 7.067], [4.654, -1.966, 7.067], [7.549, 1.963, 7.068], [8.917, -3.667, 7.068], [1.956, 0.399, 7.186], [3.324, -5.231, 7.186], [11.614, -6.031, 7.186], [10.246, -0.401, 7.186], [5.694, 1.296, 7.074], [7.062, -4.335, 7.074], [7.877, -6.928, 7.073], [6.509, -1.298, 7.073], [9.555, 2.23, 7.177], [10.923, -3.4, 7.177], [4.016, -7.862, 7.177], [2.648, -2.232, 7.177], [8.856, -6.78, 8.649], [7.489, -1.15, 8.649], [4.714, 1.15, 8.649], [6.082, -4.481, 8.649], [10.05, 0.874, 8.649], [11.418, -4.756, 8.649], [3.52, -6.505, 8.649], [2.152, -0.874, 8.649], [7.359, 3.133, 8.649], [8.727, -2.498, 8.649], [6.211, -8.763, 8.649], [4.843, -3.133, 8.649], [11.145, 4.171, 8.649], [12.513, -1.46, 8.649], [2.425, -9.801, 8.649], [1.057, -4.171, 8.649], [5.509, -6.252, 8.649], [4.141, -0.622, 8.649], [8.061, 0.622, 8.649], [9.429, -5.008, 8.649], [3.466, -9.602, 10.15], [2.098, -3.98, 10.148], [10.096, 3.974, 10.143], [11.472, -1.651, 10.148], [6.019, -7.569, 10.121], [4.653, -1.942, 10.13], [7.55, 1.942, 10.12], [8.915, -3.688, 10.131], [1.95, 0.294, 10.196], [3.362, -5.307, 10.16], [11.614, -5.924, 10.195], [10.21, -0.322, 10.159], [5.699, 1.367, 10.173], [7.094, -4.322, 10.172], [7.871, -6.993, 10.175], [6.472, -1.305, 10.168], [9.55, 2.198, 10.136], [10.897, -3.421, 10.164], [4.02, -7.826, 10.14], [2.671, -2.208, 10.166], [8.872, -6.755, 11.721], [7.474, -1.106, 11.745], [4.696, 1.128, 11.716], [6.1, -4.513, 11.755], [10.012, 0.911, 11.666], [11.422, -4.695, 11.719], [3.559, -6.536, 11.671], [2.14, -0.934, 11.719], [7.415, 3.21, 11.605], [8.604, -2.525, 11.622], [6.159, -8.83, 11.611], [4.958, -3.102, 11.625], [11.165, 4.163, 11.636], [12.52, -1.365, 11.647], [2.397, -9.796, 11.642], [1.052, -4.259, 11.649], [5.591, -6.302, 11.63], [4.078, -0.625, 11.726], [7.981, 0.683, 11.622], [9.478, -4.995, 11.732], [3.241, -9.609, 13.257], [2.057, -4.26, 13.182], [10.314, 3.984, 13.24], [11.506, -1.361, 13.173], [6.04, -7.6, 13.025], [4.617, -1.964, 13.087], [7.533, 1.981, 13.019], [8.948, -3.645, 13.095], [1.723, 0.198, 13.343], [3.666, -5.188, 13.044], [11.805, -5.841, 13.346], [9.893, -0.444, 13.025], [5.668, 1.465, 13.198], [7.13, -4.329, 13.257], [7.906, -7.07, 13.215], [6.419, -1.26, 13.226], [9.603, 2.254, 13.052], [10.892, -3.199, 13.082], [3.967, -7.889, 13.045], [2.68, -2.421, 13.096], [19.485, -1.611, 15.164], [11.405, -6.972, 15.249], [12.63, -4.668, 15.155], [15.844, -4.354, 15.216], [18.536, -4.066, 15.157], [21.242, -3.762, 15.387], [13.184, -9.113, 15.131], [14.524, -6.626, 15.144], [17.388, -6.424, 15.3], [20.158, -6.236, 15.188], [12.176, -11.549, 15.098], [16.141, -8.725, 15.258], [18.938, -8.625, 15.301], [21.825, -8.277, 15.321], [13.747, -13.822, 15.242], [14.93, -11.266, 15.196], [17.744, -11.005, 15.098], [17.852, 0.544, 15.188], [20.636, 0.77, 15.296], [13.975, -2.156, 15.125], [16.707, -1.861, 15.393], [18.101, -1.0, 17.372], [20.869, -0.787, 17.39], [11.272, -4.012, 17.413], [14.065, -3.737, 17.284], [16.976, -3.485, 17.35], [19.734, -3.156, 17.381], [11.8, -8.506, 17.366], [12.959, -6.14, 17.36], [15.777, -5.85, 17.418], [18.688, -5.587, 17.366], [21.512, -5.381, 17.34], [14.566, -8.257, 17.286], [17.504, -8.007, 17.403], [20.276, -7.75, 17.405], [12.36, -13.094, 17.374], [13.455, -10.672, 17.331], [16.289, -10.383, 17.329], [19.112, -10.203, 17.345], [19.242, 1.388, 17.392], [15.168, -12.859, 17.299], [15.165, -1.285, 17.375], [16.606, -0.458, 19.478], [19.446, -0.189, 19.478], [9.769, -3.407, 19.478], [12.609, -3.139, 19.478], [15.449, -2.87, 19.478], [18.29, -2.602, 19.478], [21.13, -2.334, 19.478], [11.452, -5.552, 19.478], [14.292, -5.284, 19.478], [17.133, -5.015, 19.478], [19.973, -4.747, 19.478], [13.136, -7.697, 19.478], [15.976, -7.428, 19.478], [18.816, -7.16, 19.478], [21.656, -6.892, 19.478], [11.979, -10.11, 19.478], [14.819, -9.842, 19.478], [17.659, -9.573, 19.478], [20.499, -9.305, 19.478], [13.662, -12.254, 19.478], [16.502, -11.986, 19.478], [19.622, -1.709, 21.665], [11.628, -7.071, 21.665], [12.785, -4.658, 21.665], [15.625, -4.39, 21.665], [18.465, -4.122, 21.665], [21.305, -3.854, 21.665], [13.311, -9.216, 21.665], [14.468, -6.803, 21.665], [17.308, -6.535, 21.665], [20.148, -6.267, 21.665], [12.154, -11.629, 21.665], [16.151, -8.948, 21.665], [18.991, -8.68, 21.665], [21.832, -8.412, 21.665], [13.837, -13.774, 21.665], [14.994, -11.361, 21.665], [17.834, -11.093, 21.665], [17.939, 0.436, 21.665], [20.779, 0.704, 21.665], [13.942, -2.245, 21.665], [16.782, -1.977, 21.665]]}, "run_times": ["search of a film's placings with PET-MAD (204 atoms): 168 s on 16 vCPUs (AMD EPYC).", "r²SCAN+rVV10 relaxation of a slab, 5 runs (84 to 204 atoms): 62 to 881 s each on 16 vCPUs (AMD EPYC, Intel Xeon).", "r²SCAN+rVV10 levels of a slab (204 atoms): 153 s on 16 vCPUs (Intel Xeon)."]}